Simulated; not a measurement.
{"formula": "LiMnNiGe", "space_group": "F-43m", "property": "magnetic ground state among collinear orders", "method": {"name": "r²SCAN", "program": "dft", "known_error": "On metals of V to Ni other than oxides and halides in our tests, it told rightly whether a magnet has a net moment or is an antiferromagnet in 82 of 96, made strong magnets' net moments 14% too large on average, and gave moments to 13 of 22 that have no magnetic order. Its competing phases and elements may have used any of our builds. Put on one zero, their energies agreed within 0.13 meV per atom in nine of ten, but about one magnetic run in fifty ended in another state."}, "notes": ["The moments are spins alone, and a site's is that within a sphere whose radius is about 0.4 of its atom's shortest bond.", "The polarisation is averaged over about 0.1 eV.", "In our tests r²SCAN made most magnetic metals' net moments too large, a few by over half. A weak moment can be several times too large, and even a large one may not be real."], "caution": "Some of these results are doubtful; see the notes after them.", "values": {"magnetic_order": "ferromagnetic", "kind_of_order_is_decided_in_this_method": true, "net_moment_μB_per_formula_unit": 4.0, "magnetisation_T": 0.95, "site_moments_μB": {"Mn": 3.74, "Ni": 0.28, "Ge": -0.07}, "spin_polarisation_at_fermi_level_percent": 98, "whole_band_gap_of_the_insulating_spin_eV": 1.03, "list_of_orders": [{"order": "parallel spins", "energy_meV_per_magnetic_atom": 0}, {"order": "spins opposed in 1/4 of the Mn–Mn pairs at 4.11 Å and half at 5.82 Å", "energy_meV_per_magnetic_atom": 87}, {"order": "spins opposed in 2/3 of the Mn–Mn pairs at 4.11 Å and none at 5.82 Å", "energy_meV_per_magnetic_atom": 204}, {"order": "spins opposed in 2/3 of the Mn–Mn pairs at 4.11 Å and 1/3 at 5.82 Å", "energy_meV_per_magnetic_atom": 250}]}, "structure": {"cell": {"a": 5.814}, "sites": [["Li", "4a", 0, 0, 0], ["Mn", "4c", 0.25, 0.25, 0.25], ["Ni", "4b", 0.5, 0.5, 0.5], ["Ge", "4d", 0.75, 0.75, 0.75]], "relaxed_in": "r²SCAN", "starting_structure": "a calculated one from the Open Quantum Materials Database"}, "ground_state": {"method": "r²SCAN", "program": "dft", "energy_above_hull_meV_per_atom": 8}, "notes_on_the_results": {"notes": ["By their coarse meshes of k-points, the list's energies can be several meV off.", "This is the lowest state found from five collinear starts. The list's distances and energies, per Mn, are from rougher runs with fewer k-points, on the structure relaxed from parallel spins. With the two compared states relaxed and with the full k-points, the best other state of short period (spins opposed in 2/3 of the pairs at 4.11 Å and none at 5.82 Å) lies 197 meV per Mn higher. An order that turns over less often, as with two layers up and two down, or unevenly, as with one spin in four, lies closer to parallel spins, at +80 meV per Mn with the full k-points, but isn't counted as the best other state. The list leaves out further states, from +255 up.", "It is a half-metal, with its gap in the minority spin."]}}